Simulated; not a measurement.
{"formula": "Ba3MoO6", "space_group": "R-3", "property": "Seebeck coefficient against doping and temperature", "of": {"carriers": "holes"}, "method": {"name": "Boltzmann equation at a constant relaxation time, on r²SCAN's bands with spin–orbit coupling", "program": "The DFT code and BoltzTraP2 26.3.1", "known_error": "In our only tests with gaps over 1 eV in r²SCAN, on three oxides and TiCoSb, whose gaps reach 2.2 eV, it fell short of all 14 measured coefficients, typically by a third."}, "notes": ["BoltzTraP2 interpolated the bands from 73 k-points that symmetry leaves distinct, and misses further points near the edges by about 3 meV.", "Each mass is that of one parabolic band with as many holes and the same conductivity or Seebeck coefficient.", "The values without an axis are for grains of all orientations side by side.", "While one sign of carrier conducts, the coefficient depends on how the relaxation time changes with energy, and not on its length. The second set of values has scattering in proportion to the density of states, which in doped crystals missed measurements by more, nearly always falling short, and sometimes had the wrong sign.", "Doping only moves the Fermi level in the static crystal's bands, which is crude at 10²¹ per cm³. Phonon drag and polarons are left out, and whether the crystal can be so doped or so heated isn't calculated.", "The remaining notes are on the crystal's structure and ground state.", "The gap in r²SCAN is typically 20 to 30% too narrow, by our tests."], "caution": "Some of these results are doubtful; see the notes after them.", "structure": {"cell": {"a": 10.305, "c": 11.999}, "sites": [["Ba", "18f", 0.0401, 0.2692, 0.2064], ["Mo", "3a", 0, 0, 0], ["Mo", "3b", 0, 0, 0.5], ["O", "18f", 0.0249, 0.1635, 0.9059], ["O", "18f", 0.0225, 0.1674, 0.4104]], "relaxed_in": "r²SCAN", "starting_structure": "a calculated one from the Alexandria database"}, "values": {"net_doping_per_cm3": [1e+18, 1e+19, 1e+20, 1e+21], "seebeck_coefficient_microvolt_per_K": {"300 K": [774, 575, 377, 181], "600 K": [844, 646, 448, 251], "900 K": [880, 681, 483, 285]}, "seebeck_coefficient_with_scattering_by_density_of_states_microvolt_per_K": {"300 K": [760, 562, 364, 176], "600 K": [844, 645, 447, 252], "900 K": [882, 684, 485, 288]}, "seebeck_coefficient_by_axis_microvolt_per_K": {"a": {"300 K": [774, 576, 378, 182], "600 K": [845, 647, 449, 252], "900 K": [880, 681, 483, 285]}, "c": {"300 K": [772, 574, 376, 178], "600 K": [841, 643, 445, 249], "900 K": [880, 681, 483, 286]}}, "conductivity_over_relaxation_time_1e18_per_ohm_m_s": {"300 K": [0.0031, 0.031, 0.31, 2.7], "600 K": [0.0022, 0.022, 0.22, 2.1], "900 K": [0.0018, 0.018, 0.18, 1.8]}, "conductivity_over_relaxation_time_by_axis_1e18_per_ohm_m_s": {"a": {"300 K": [0.0034, 0.034, 0.33, 3.0], "600 K": [0.0024, 0.024, 0.24, 2.3], "900 K": [0.002, 0.02, 0.2, 2.0]}, "c": {"300 K": [0.0026, 0.026, 0.26, 2.3], "600 K": [0.0018, 0.018, 0.18, 1.7], "900 K": [0.0015, 0.015, 0.15, 1.4]}}, "fermi_level_below_the_valence_band_top_eV": {"300 K": [-0.19, -0.13, -0.07, 0.0], "600 K": [-0.42, -0.3, -0.18, -0.06], "900 K": [-0.66, -0.49, -0.31, -0.12]}, "conductivity_mass_in_electron_masses": {"300 K": [9.0, 9.0, 9.1, 10], "600 K": [13, 13, 13, 14], "900 K": [15, 15, 15, 16]}, "seebeck_mass_in_electron_masses": {"300 K": [8.8, 8.8, 8.7, 8.1], "600 K": [7.6, 7.6, 7.5, 7.4], "900 K": [6.6, 6.6, 6.6, 6.5]}, "highest_power_factor_over_relaxation_time_1e10_W_per_m_K2_s": {"300 K": 9.0, "600 K": 13, "900 K": 15}, "doping_at_that_power_factor_per_cm3": {"300 K": 9e+20, "600 K": 1e+21, "900 K": 1e+21}, "seebeck_coefficient_at_that_power_factor_microvolt_per_K": {"300 K": 190, "600 K": 251, "900 K": 285}, "gap_of_these_bands_eV": 2.77}, "ground_state": {"method": "r²SCAN", "program": "dft", "energy_above_hull_meV_per_atom": 60, "magnetic_order": "none"}, "notes_on_the_results": {"notes": ["The holes are so heavy that they may hop rather than move in bands, which the calculation assumes.", "The bands have a gap of 2.77 eV, against a gap of 2.78 eV without spin–orbit coupling.", "Within 0.3 eV of their top, the valence bands have maxima at a point near k = (0.17, 0.77, 0.15) (2 valleys) and at the zone-boundary point k = (0, 1, 0.5) (one valley, shared by 2 bands, 0.13 eV lower). Here k is in the reciprocal axes of the conventional cell. Valleys with a barrier of under 15 meV between them count as one.", "The highest power factor is sought among the dopings of 10¹⁷ to 10²¹ per cm³ that give the coefficient the carriers' own sign, and leave the Fermi level within 0.5 eV of the gap. At 600 and 900 K it is still rising at one of those limits.", "The remaining notes are on the crystal's structure and ground state.", "Another structure of this formula, one from Alexandria in space group P2_1/c, lies 37 meV per atom below the crystal."]}, "run_times": {"this_property": ["r²SCAN+SOC single point with band energies, 2 runs (20 atoms, 32 k-points): 20 s (bands at 22 k-points) and 85 s (bands at 83 k-points) on 16 vCPUs (Intel Xeon).", "BoltzTraP2, band interpolation and Boltzmann transport (20 atoms, 23 bands, 73 irreducible k-points): 10 s on 4 vCPUs (Intel Xeon).", "BoltzTraP2, band interpolation and search for valleys (20 atoms, 23 bands, 73 irreducible k-points): 3 s on 4 vCPUs (Intel Xeon).", "Together these used 29 vCPU-minutes."]}}